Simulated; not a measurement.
{"formula": "Na3MoO4Cl", "space_group": "P4/nmm", "property": "relaxed structure and ground state", "method": {"name": "r²SCAN", "program": "dft", "in_general": "The crystal is relaxed with density functional theory in a plane-wave PAW code, using r²SCAN, a meta-GGA functional, with spin. DFT starts from a learned potential's guess (PET-MAD or PET-OMat) where that lies near the starting structure, and from the starting structure too where the guess goes far. A few collinear magnetic orders are tried wherever a moment survives, and the relaxation keeps the starting symmetry unless such an order lowers it. All this is at 0 K, for perfectly ordered crystals, without zero-point energy, spin–orbit coupling, a Hubbard U or long-range dispersion forces."}, "structure": {"origin_choice": 2, "cell": {"a": 7.456, "c": 5.304}, "sites": [["Na", "2c", 0.25, 0.25, 0.3566], ["Na", "4d", 0, 0, 0], ["Mo", "2b", 0.75, 0.25, 0.5], ["O", "8i", 0.25, 0.5602, 0.299], ["Cl", "2c", 0.25, 0.25, 0.8415]], "relaxed_in": "r²SCAN", "starting_structure": "a measured one from the Crystallography Open Database", "before_relaxation": {"space_group": "P4/nmm", "origin_choice": 2, "cell": {"a": 7.494, "c": 5.341}, "sites": [["Na", "2c", 0.25, 0.25, 0.3642], ["Na", "4d", 0, 0, 0], ["Mo", "2b", 0.75, 0.25, 0.5], ["O", "8i", 0.25, 0.5616, 0.3025], ["Cl", "2c", 0.25, 0.25, 0.8478]]}}, "values": {"volume_Å3_per_atom": 16.38, "density_g_per_cm3": 2.98, "formation_energy_eV_per_atom": -2.206, "cohesive_energy_eV_per_atom": 4.6, "band_gap_eV": 4.8, "least_direct_gap_eV": 4.82, "magnetic_order": "none"}, "measured": ["Measured at an unlisted temperature: a = 7.494 Å and c = 5.341 Å (Han et al., Journal of Solid State Chemistry, 2016; COD 1561543). The relaxed volume is 1.7% smaller. In the measured cell, the relaxed fractional coordinates put every atom within 0.05 Å of its measured place."], "notes_on_the_results": {"notes": ["Relaxed Na₃MoO₄Cl: space group P4/nmm, 18 atoms in the primitive cell, 16.38 Å³ per atom, 2.98 g/cm³", "Neighbours: Na1 has 4 O at 2.33 Å and 2 Cl at 2.57 and 2.73 Å [NaO₄Cl₂ octahedron, angles 82 to 98°]. Na2 has 4 O at 2.49 Å and 2 Cl at 2.77 Å [NaO₄Cl₂ octahedron, angles 79 to 101°]. Mo has 4 O at 1.77 Å [MoO₄ tetrahedron]. O has 1 Mo at 1.77 Å and 3 Na (1 at 2.33 and 2 at 2.49 Å). Cl has 6 Na (1 at 2.57, 1 at 2.73 and 4 at 2.77 Å). The shortest Na–Na distance is 3.24 Å and Na–Mo 3.74 Å.", "Formation energy: −2.206 eV per atom, from bcc Na (space group Im-3m), bcc Mo (space group Im-3m), O₂ molecules and Cl₂ molecules.", "Magnetism: no moments survive from a start with parallel spins.", "Band gap (r²SCAN): 4.80 eV, indirect, from Z to Γ. The least direct gap is 4.82 eV, at Γ."]}, "run_times": {"this_calculation": ["r²SCAN single point, 2 runs (18 atoms): 9 s (175 k-points) and 10 s (45 k-points, spin-polarised) on 4 vCPUs (AMD EPYC).", "r²SCAN relaxation (18 atoms, 45 k-points, 4 steps): 8 s on 4 vCPUs (AMD EPYC).", "r²SCAN single point with band energies (18 atoms, 45 k-points, bands at 44 k-points): 9 s on 16 vCPUs (Intel Xeon).", "r²SCAN single point with band energies (18 atoms, 45 k-points, bands at 23 k-points): 8 s on 4 vCPUs (AMD EPYC).", "Together these used 4.7 vCPU-minutes."]}}